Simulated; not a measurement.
{"formula": "AgC12N2H8Cl", "space_group": "C2", "property": "band gap", "method": {"name": "HSE06, without phonons or spin–orbit coupling, but for the values that name the coupling", "program": "dft", "known_error": "In our tests on 80 compounds of Cu or Ag, HSE06 missed the measured gap by 0.35 eV on average, and was usually too narrow."}, "notes": ["Coordinates of k are in the reciprocal axes of the conventional cell."], "values": {"band_gap_eV": 2.59, "gap_type": "indirect", "valence_top_at": "zone-boundary point k = (1, 0, 0)", "conduction_bottom_at": "Γ", "least_direct_gap_eV": 2.64, "least_direct_gap_at": "Γ", "band_gap_with_spin_orbit_eV": 2.57}, "structure": {"cell": {"a": 12.136, "b": 10.078, "c": 4.309, "beta": 108.64}, "sites": [["Ag", "2a", 0, 0.0021, 0], ["C", "4c", 0.0444, 0.4481, 0.9359], ["C", "4c", 0.0478, 0.6923, 0.9346], ["C", "4c", 0.093, 0.5696, 0.8697], ["C", "4c", 0.1775, 0.8098, 0.7527], ["C", "4c", 0.1861, 0.5736, 0.7424], ["C", "4c", 0.2284, 0.6941, 0.6807], ["N", "4c", 0.0918, 0.8095, 0.8802], ["H", "4c", 0.0784, 0.355, 0.8783], ["H", "4c", 0.2078, 0.9071, 0.7074], ["H", "4c", 0.1999, 0.1998, 0.4181], ["H", "4c", 0.2235, 0.4812, 0.6939], ["Cl", "2b", 0, 0.1342, 0.5]], "relaxed_in": "r²SCAN+rVV10", "starting_structure": "a measured one from the Crystallography Open Database"}, "ground_state": {"method": "r²SCAN+rVV10", "program": "dft", "energy_above_hull_meV_per_atom": 221, "band_gap_eV": 1.56, "magnetic_order": "none"}, "notes_on_the_results": {"notes": ["The gap with spin–orbit coupling is HSE06's, less the 0.02 eV that the coupling takes from the gap in r²SCAN on this structure.", "The remaining notes are on the crystal's structure and ground state.", "Its volume ends 6% smaller than in the measured structure from which it began. The calculation leaves out thermal and zero-point expansion."]}, "run_times": {"this_property": ["HSE06 single point with band energies (24 atoms, 36 k-points, bands at 5 k-points): 34 s on 16 vCPUs (AMD EPYC).", "r²SCAN single point (24 atoms, 36 k-points): 12 s on 4 vCPUs (AMD EPYC).", "r²SCAN single point (24 atoms, 160 k-points): 11 s on 16 vCPUs (AMD EPYC).", "r²SCAN single point with band energies, 2 runs (24 atoms, 36 k-points): 8 s (bands at 34 k-points) and 10 s (bands at 91 k-points) on 16 vCPUs (AMD EPYC).", "r²SCAN+SOC single point with band energies (24 atoms, 36 k-points, with a search for the band edges over many further k-points): 37 s on 16 vCPUs (AMD EPYC).", "Together these used 27 vCPU-minutes.", "Of these, the runs added for a study of the band edges with spin–orbit coupling (methods run: r²SCAN, r²SCAN+SOC) used 18 vCPU-minutes.", "A calculation may also rest on runs that weren't added for it."]}}